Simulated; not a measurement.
{"formula": "ZnFe2O4", "space_group": "Fd-3m", "property": "the elastic constants, and the bulk, shear and Young's moduli", "method": {"name": "small strains, starting from the crystal as relaxed in BEEF-vdW", "program": "VASP 6.6.1", "run_in": "BEEF-vdW", "as_run": ["VASP strained the relaxed crystal, in BEEF-vdW."], "in_general": "The cell is strained slightly along each independent direction, its atoms are relaxed, and the elastic constants are read from the stresses, in the ground state's own method and magnetic order. The moduli are Hill's means for a dense polycrystal at 0 K. They say how a perfect crystal gives at first, and nothing of when it yields or breaks. Our DFT code, VASP or ABINIT gives the forces and stresses, and our own scripts fit the constants to them. Outside our DFT code they also relax the atoms, and they correct VASP's stress for its cutoff."}, "notes": ["VASP strained the relaxed crystal, in BEEF-vdW."], "structure": {"origin_choice": 2, "cell": {"a": 8.547}, "sites": [["Zn", "8a", 0.125, 0.125, 0.125], ["Fe", "16d", 0.5, 0.5, 0.5], ["O", "32e", 0.2607, 0.2607, 0.2607]], "relaxed_in": "BEEF-vdW", "starting_structure": "a measured one from the Crystallography Open Database"}, "values": {"bulk_modulus_in_GPa": 149, "shear_modulus_in_GPa": 60, "Young's_modulus_in_GPa": 159}, "notes_on_the_results": {"notes": ["Elastic constants in GPa (atoms relaxed under strains of about 1%, averaged over magnetic domains): C₁₁ = 203, C₁₂ = 122, C₄₄ = 78.0.", "A polycrystal, by Hill's mean: bulk modulus 149 GPa, shear modulus 60.1 GPa, Young's modulus 159 GPa, Poisson's ratio 0.32."]}, "run_times": {"this_calculation": ["The learned potential PET-OMat, finite-difference Hessian to precondition DFT's relaxation, 5 runs (28 atoms): 12 to 15 s each on 4 vCPUs (AMD EPYC), summing to 67 s.", "VASP, BEEF-vdW relaxation in a fixed cell for the elastic constants, 5 runs (28 atoms, 245 k-points, spin-polarised): from 19 min (2 steps) to 80 min (5 steps) on 32 vCPUs (AMD EPYC), summing to 4.3 h.", "Together these used 138 vCPU-hours."]}}